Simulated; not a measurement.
{"formula": "ZnIn2GeO6", "space_group": "R3", "property": "spin–orbit splittings at the band edges", "method": {"name": "r²SCAN with spin–orbit coupling", "program": "dft", "known_error": "In our tests on 11 semiconductors with no atom heavier than tellurium, r²SCAN's split-off energies were typically 5% under the measured ones (in Carrier and Wei, arXiv:cond-mat/0403409), while its gaps are usually too narrow, and its spin splittings have had only one test against measurement (Sakano et al., arXiv:1205.3005)."}, "notes": ["The bands, and so the gap, were made self-consistent with spin–orbit coupling, with no atom moved.", "Coordinates of k are in the reciprocal axes of the conventional cell.", "The remaining notes are on the crystal's structure and ground state.", "The gap of an oxide of Zn, Cd, In or tetravalent Sn in r²SCAN is often half the real one."], "structure": {"cell": {"a": 5.274, "c": 13.934}, "sites": [["Zn", "3a", 0, 0, 0], ["In", "3a", 0, 0, 0.2237], ["In", "3a", 0, 0, 0.7317], ["Ge", "3a", 0, 0, 0.5191], ["O", "9b", 0.0188, 0.726, 0.6114], ["O", "9b", 0.0468, 0.34, 0.1192]], "relaxed_in": "r²SCAN", "starting_structure": "a calculated one from the Alexandria database"}, "values": {"r²SCAN_gap_without_the_coupling_eV": 2.13, "r²SCAN_gap_with_the_coupling_eV": 2.13, "valence_top_at": "near k = (0, 0, 0.75)", "conduction_bottom_at": "Γ", "valence_spin_splitting_meV": 6, "conduction_spin_splitting_meV": 0, "conduction_spin_splitting_coefficient_α_eV_Å": "under 0.05"}, "ground_state": {"method": "r²SCAN", "program": "dft", "energy_above_hull_meV_per_atom": 45, "magnetic_order": "none"}, "notes_on_the_results": {"notes": ["Without the coupling, neither edge is a threefold level that lies clear of the other bands, so no split-off energy is given.", "Spins at the valence edge: the band's two branches lie 6.2 meV apart. The edge is a valley away from the k-points at which time reversal makes them meet, so it has no linear coefficient.", "Spins at the conduction edge: the band's two branches lie within 1 meV of each other. Near Γ they have no splitting that is linear in k, or one with a coefficient under 0.05 eV Å. The fit gives about 0.022, which is too small to be resolved here."]}, "run_times": {"this_property": ["r²SCAN+SOC single point with band energies (10 atoms, 98 k-points, with a search for the band edges over many further k-points): 16 s on 16 vCPUs (AMD EPYC)."]}}